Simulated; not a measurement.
{"formula": "C20H17N3O3", "space_group": "P1", "property": "orbital make-up of the electronic states", "method": {"name": "r²SCAN+rVV10, with Löwdin's projections of the states", "program": "our DFT code", "known_error": "In our tests on 61 crystals, our DFT code and VASP agreed within 0.05 eV on a centre and 1 point on a share nine times in ten, but another choice of orbitals often changes a share by 10 to 60% of itself, and typically moves a centre by 0.1 eV, or by 0.3 for an early metal's d and 0.7 for a metal's p."}, "notes": ["Our DFT code projects the states on free atoms' orbitals, made orthogonal by Löwdin's method, and our own script averages over energy, so counts and shares are approximate.", "A shell's centre is the mean energy of the middle 80% of its filled states, over all its element's atoms, and its marks are the means around their 10% and 90% points. Its count includes its share of the bonds, so a formally empty shell has one too.", "Energies are from the valence-band top, and states are counted down to −12 eV. A shell may have gaps between its marks, so its centre is a mean and needn't be a level. Weight in a distant band can pull a mark far out, and the centre too.", "The shares of the highest filled and the lowest empty state are means over any states that are degenerate with them. Those within 0.3 eV can differ, since a flatter band nearby can outweigh that state.", "The rest of the states lies in shells that aren't named, such as most elements' outer s, or in no orbital, as between the atoms.", "The remaining notes are on the crystal's structure and ground state.", "In a crystal of molecules, the gap in r²SCAN+rVV10 was typically 35 to 45% narrower than by G₀W₀ in our tests."], "caution": "Some of these results are doubtful; see the notes after them.", "structure": {"cell": {"a": 5.413, "b": 8.821, "c": 9.292, "alpha": 68.12, "beta": 79.55, "gamma": 82}, "sites": [["C", "1a", 0, 0, 0], ["C", "1a", 0.0194, 0.1778, 0.5335], ["C", "1a", 0.1089, 0.2613, -0.0042], ["C", "1a", 0.1073, 0.6894, 0.535], ["C", "1a", 0.134, 0.6894, 0.3832], ["C", "1a", 0.2113, 0.9865, 0.8944], ["C", "1a", 0.271, 0.7725, 0.5732], ["C", "1a", 0.3204, 0.2471, 0.8903], ["C", "1a", 0.3204, 0.7738, 0.2697], ["C", "1a", 0.3717, 0.1115, 0.8418], ["C", "1a", 0.4539, 0.861, 0.4598], ["C", "1a", 0.4765, 0.864, 0.306], ["C", "1a", 0.6031, 0.2211, 0.2283], ["C", "1a", 0.6027, 0.3679, 0.4094], ["C", "1a", 0.6715, 0.952, 0.1864], ["C", "1a", 0.6967, 0.3965, 0.5255], ["C", "1a", 0.7159, 0.2441, 0.3545], ["C", "1a", 0.9066, 0.3013, 0.5879], ["C", "1a", 0.9241, 0.1487, 0.4175], ["C", "1a", 0.9527, 0.1332, 0.0512], ["H", "1a", -0.0397, 0.6248, 0.6237], ["H", "1a", 0.0113, 0.6212, 0.3541], ["H", "1a", 0.0684, 0.3652, 0.0342], ["H", "1a", 0.1821, 0.1032, 0.5818], ["H", "1a", 0.2522, 0.8813, 0.8584], ["H", "1a", 0.2565, 0.7675, 0.6925], ["H", "1a", 0.3457, 0.7711, 0.1524], ["H", "1a", 0.4503, 0.3424, 0.8463], ["H", "1a", 0.4108, 0.1845, 0.2711], ["H", "1a", 0.5417, 0.1034, 0.7622], ["H", "1a", 0.44, 0.4419, 0.3604], ["H", "1a", 0.5828, 0.9229, 0.4918], ["H", "1a", 0.5946, 0.3372, 0.129], ["H", "1a", 0.6062, 0.4929, 0.5675], ["H", "1a", 0.8032, 0.7799, 0.0721], ["H", "1a", 0.9811, 0.3228, 0.6787], ["H", "1a", 1.0123, 0.0505, 0.3773], ["O", "1a", 0.6516, 0.5446, 0.8684], ["O", "1a", 0.7453, 0.7941, 0.8118], ["O", "1a", 0.7751, 0.6121, 0.0448], ["N", "1a", 0.7231, 0.6513, 0.9056], ["N", "1a", 0.743, 0.1003, 0.1656], ["N", "1a", 0.8196, 0.8924, 0.0848]], "relaxed_in": "r²SCAN+rVV10", "starting_structure": "a measured one from the Crystallography Open Database"}, "values": {"filled_shells": {"C 2p": {"electrons_per_atom": 2.8, "centre_eV": -4.67, "lower_mark_eV": -9.4, "upper_mark_eV": -0.8}, "H 1s": {"electrons_per_atom": 0.7, "centre_eV": -5.68, "lower_mark_eV": -9.8, "upper_mark_eV": -2.9}, "O 2p": {"electrons_per_atom": 4.5, "centre_eV": -2.85, "lower_mark_eV": -8.0, "upper_mark_eV": -0.3}, "N 2p": {"electrons_per_atom": 2.8, "centre_eV": -6.56, "lower_mark_eV": -10.2, "upper_mark_eV": -2.1}}, "shares_within_0.3_eV_of_the_valence_band_top_percent": {"O 2p": 91, "C 2p": 7, "N 2p": 1, "the rest": 1}, "shares_within_0.3_eV_of_the_conduction_band_bottom_percent": {"C 2p": 80, "N 2p": 15, "H 1s": 1, "the rest": 4}, "shares_of_the_highest_filled_state_percent": {"O 2p": 87, "C 2p": 11, "N 2p": 2, "the rest": 1}, "shares_of_the_lowest_empty_state_percent": {"C 2p": 80, "N 2p": 16, "H 1s": 1, "the rest": 4}}, "ground_state": {"method": "r²SCAN+rVV10", "program": "our DFT code", "energy_above_hull_meV_per_atom": 275, "magnetic_order": "none"}, "notes_on_the_results": {"notes": ["What a shell has below the lowest energy that is counted, as in the 2s bands of N, O and F, is left out, so its count can be short. That limit may run through a band here, so the marks and centres of N 2p may depend on it.", "The remaining notes are on the crystal's structure and ground state.", "Its volume ends 10% smaller than in the measured structure from which it began. The calculation leaves out thermal and zero-point expansion."]}, "run_times": {"this_property": ["Our DFT code, r²SCAN+rVV10 single point with density of states (43 atoms, 45 k-points, 539-point k-mesh for the density of states): 2.7 min on 16 vCPUs (AMD EPYC)."]}}